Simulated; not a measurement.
{"formula": "AgTeO4", "space_group": "Cccm", "property": "relaxed structure and formation energy", "method": {"name": "r²SCAN", "program": "our DFT code", "known_error": "On oxides and halides in our tests, it missed measured formation enthalpies by 0.07 eV per atom and volumes by 1% on average. Its competing phases and elements may have used any of our builds. Put on one zero, their energies agreed within 0.13 meV per atom in nine of ten, but about one magnetic run in fifty ended in another state."}, "notes": ["A learned potential took the relaxation's first steps, and DFT finished it. No distortion of lower symmetry was looked for, except any that an order of spins or orbitals brings, so the crystal may be unstable against one.", "The values with spin–orbit coupling rest on a further run, with no atom moved and the spins started along c. All the others leave it out. In our tests on six compounds, our DFT code and VASP differed by 0.01 eV per atom on average in the coupling's effect on the formation energy.", "The hull is built from a list of measured and predicted phases of these elements, in the same method. Most of those were relaxed by a learned potential and then loosely by DFT, which in a few left the potential's cell as it was.", "In our tests the cohesive energies of 22 transition metals missed by 0.4 eV per atom on average, and a compound carries its elements' errors in proportion.", "A label such as O1 counts that element's sites, in the structure's order.", "The formation energy is relative to fcc Ag, trigonal Te and O₂ molecules.", "r²SCAN can choose the wrong magnetic order, or give one to a crystal that really has none."], "caution": "Some of these results are doubtful; see the notes after them.", "values": {"formation_energy_eV_per_atom": -0.645, "energy_above_hull_meV_per_atom": 80, "cohesive_energy_eV_per_atom": 3.4, "band_gap_eV": 0.37, "gap_is_direct": false, "least_direct_gap_eV": 0.39, "density_g_per_cm3": 5.7, "volume_Å3_per_atom": 14.53, "magnetic_order": "antiferromagnetic", "kind_of_order_is_decided_in_this_method": true, "net_moment_μB_per_formula_unit": 0.0, "formation_energy_with_spin_orbit_eV_per_atom": -0.634, "band_gap_with_spin_orbit_eV": 0.37, "dimensions_of_bonding": 3, "is_polar": false, "nearest_neighbours_Å": {"Te–O": 1.91, "Ag–O": 2.16}, "neighbours": {"Ag": "6 O (4 at 2.16 and 2 at 2.66 Å)", "Te": "6 O (2 at 1.91 and 4 at 1.97 Å) [TeO₆ octahedron, angles 82 to 98°]", "O1": "1 Te at 1.91 Å and 2 Ag at 2.16 Å", "O2": "2 Te at 1.97 Å (98° apart) and 1 Ag at 2.66 Å"}, "lowest_mixture_of_other_formulas": [{"formula": "Ag2Te2O7", "space_group": "Imma", "share_of_atoms": 0.917, "formation_energy_eV_per_atom": -0.772, "structure_is_from": "the Materials Project"}, {"formula": "O2", "space_group": "C2/m", "share_of_atoms": 0.083, "formation_energy_eV_per_atom": -0.028, "structure_is_from": "the Materials Project"}], "energy_above_that_mixture_meV_per_atom": 65}, "structure": {"cell": {"a": 5.388, "b": 10.87, "c": 5.956}, "sites": [["Ag", "4e", 0.25, 0.25, 0], ["Te", "4a", 0, 0, 0.25], ["O", "8h", 0, 0.1756, 0.25], ["O", "8l", 0.2402, 0.0056, 0]], "relaxed_in": "r²SCAN", "before_relaxation": {"source": "a calculated one from the Alexandria database", "space_group": "P2/m", "cell": {"a": 5.538, "b": 6.039, "c": 6.114, "beta": 115.92}, "sites": [["Ag", "1a", 0, 0, 0], ["Ag", "1e", 0.5, 0.5, 0], ["Te", "2k", 0, 0.2485, 0.5], ["O", "2m", 0.2381, 0, 0.4973], ["O", "2n", 0.2487, 0.5, 0.5245], ["O", "4o", 0.1593, 0.2499, 0.8522]]}}, "notes_on_the_results": {"notes": ["The crystal's relaxation began in space group P2/m with 12 atoms in the primitive cell, and ended within 0.03 Å of the higher symmetry of space group Cccm.", "Through its 6 O, Ag shares edges with 4 Te, and corners with 4 Ag (Ag–O–Ag 136°). Through its 6 O, Te shares edges with 4 Ag and 2 Te.", "The crystal lies 80 meV per atom above another structure of this formula, one built by analogy with a form of AgNpO₄, in space group P2_1/c. That structure has a formation energy of −0.724 eV per atom and 11.9 Å³ per atom, and is listed with 12 atoms in its primitive cell. On its own mesh of k-points, that structure's gap is 0.2 eV in r²SCAN (a full calculation may find another magnetic order, and a gap that differs by about 1 eV).", "The band gap is indirect, from the zone-boundary point k = (0.5, 0.5, 0.5) to a point near k = (0.26, 0.49, 0.5). At their nearest, the two edges' k-points lie 0.28 Å⁻¹ apart. The least direct gap lies at the zone-boundary point k = (0.5, 0.5, 0.5). Here k is in the reciprocal axes of the conventional cell.", "Spin–orbit coupling changes the gap by at most a third, and on average narrows the direct gaps by under a third of the least one, so the bands are taken not to be inverted by it.", "Without a U, the gap in r²SCAN of a compound with moments on an open d shell can be several times too narrow."]}, "run_times": {"relaxation_and_ground_state": ["The learned potential PET-MAD, first guess at the structure, which DFT may not use (12 atoms): 15 s on 4 vCPUs (AMD EPYC).", "Our DFT code, r²SCAN single point, 10 runs: from 7 s (12 atoms, 72 k-points, light settings) to 25 s (24 atoms, 48 k-points, spin-polarised, light settings) on 4 vCPUs (AMD EPYC), summing to 2.5 min.", "Our DFT code, r²SCAN single point, 6 runs (spin-polarised): from 6 s (12 atoms, 144 k-points, light settings) to 17 s (48 atoms, 3×3×3 k-mesh, light settings) on 16 vCPUs (AMD EPYC), summing to 73 s.", "Our DFT code, r²SCAN relaxation, 4 runs: from 12 s (12 atoms, 120 k-points, 8 steps) to 41 s (12 atoms, 252 k-points, spin-polarised, 10 steps) on 16 vCPUs (AMD EPYC), summing to 1.7 min.", "Our DFT code, r²SCAN single point with band energies, 3 runs (12 atoms, 240 k-points, spin-polarised): from 14 s (bands at 20 k-points) to 23 s (bands at 228 k-points) on 16 vCPUs (AMD EPYC), summing to 52 s.", "Our DFT code, r²SCAN single point with band energies (12 atoms, 72 k-points, bands at 22 k-points, spin-polarised): 24 s on 4 vCPUs (AMD EPYC).", "Our DFT code, r²SCAN+SOC single point with band energies, 2 runs (12 atoms, 72 k-points): 10 s (with a search for the band edges over many further k-points) and 14 s (bands at 22 k-points) on 16 vCPUs (AMD EPYC).", "Together these used 80 vCPU-minutes."]}}